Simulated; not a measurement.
{"formula": "Ba4Zr3TiO12", "space_group": "P4/mmm", "property": "core-level binding energy in X-ray photoemission", "of": {"line": "Zr 3d5/2"}, "method": {"name": "HSE06 without the valence electrons' spin–orbit coupling, with a core electron taken out of one atom in a supercell of 80 atoms, and the valence electrons relaxed (ΔSCF)", "program": "dft", "known_error": "In our tests without moments, this calculation in HSE06 put 15 measured lines of elements past Ti too low by 0.4 to 2.8 eV, so only differences between one element's crystals should be set against measurements."}, "notes": ["The hole leaves the supercell charged. The DFT code adds 0.33 eV for its periodic images, with the electrons' permittivity of 4.8 that it gives in r²SCAN.", "Counted from the valence band's top, an energy tells as much of that top as of the atom's charge, and a spectrum that is counted from the Fermi level would lie higher.", "The sites of Zr are numbered as the structure lists them, and a value without a site is the mean over its atoms.", "The energies are the calculation's own, with no measured line to set their scale. In the supercell, the DFT code's search for a lower state of the electrons was off. Satellites, vibrations and surfaces are left out.", "The remaining notes are on the crystal's structure and ground state.", "The gap in r²SCAN is typically 20 to 30% too narrow, by our tests."], "structure": {"cell": {"a": 4.165, "c": 16.566}, "sites": [["Ba", "2g", 0, 0, 0.1278], ["Ba", "2g", 0, 0, 0.3831], ["Zr", "1c", 0.5, 0.5, 0], ["Zr", "2h", 0.5, 0.5, 0.2546], ["Ti", "1d", 0.5, 0.5, 0.5], ["O", "2e", 0, 0.5, 0.5], ["O", "2f", 0, 0.5, 0], ["O", "2h", 0.5, 0.5, 0.1276], ["O", "2h", 0.5, 0.5, 0.3836], ["O", "4i", 0, 0.5, 0.2544]], "relaxed_in": "r²SCAN", "starting_structure": "a calculated one from the Materials Project"}, "values": {"binding_energy_from_the_valence_band_top_eV": 177.62, "binding_energy_from_the_valence_band_top_by_site_eV": {"Zr1": 177.62, "Zr2": 177.61}, "counted_from": "the valence band's top"}, "ground_state": {"method": "r²SCAN", "program": "dft", "energy_above_hull_meV_per_atom": 12, "magnetic_order": "none"}, "notes_on_the_results": {"notes": ["The same calculation in plain r²SCAN gives a mean of 179.46 eV. Part of that difference is the core's own, and alike in all of the element's crystals."]}, "run_times": {"this_property": ["HSE06 single point (20 atoms, 16 k-points): 12 s on 16 vCPUs (AMD EPYC).", "r²SCAN DFPT permittivity and Born charges with their ground state (20 atoms, 64 k-points, further k-points of its own for the field's response): 25 s on 16 vCPUs (AMD EPYC).", "pydefect, image-charge correction: 1 s on 4 vCPUs (Intel Xeon).", "HSE06 ΔSCF core-level binding energy from a ground state and a spin-polarised core-hole run, 2 runs (80 atoms, 4 k-points): 12 to 13 min each on 32 vCPUs (AMD EPYC).", "r²SCAN single point (20 atoms, 16 k-points): 8 s on 4 vCPUs (AMD EPYC).", "r²SCAN ΔSCF core-level binding energy from a ground state and a spin-polarised core-hole run, 2 runs (80 atoms, 4 k-points): 56 to 71 s each on 16 vCPUs (AMD EPYC).", "Together these used 14 vCPU-hours."]}}